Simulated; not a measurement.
{"formula": "Sr2V3O9", "space_group": "Cc", "property": "effective masses", "method": {"name": "r²SCAN+U without spin–orbit coupling or phonons, as the bare bands' conductivity masses, averaged over each edge's carriers at 300 K", "program": "The DFT code and BoltzTraP2 26.3.1"}, "notes": ["A carrier's mass is the harmonic mean over directions.", "The distance to the next band is the least at one k-point, among the states within 0.1 eV of the edge.", "The masses are averaged over magnetic domains.", "The moments are held in their order, which a real crystal may have lost at 300 K. Another order, even of nearly the same energy, can halve or double a heavy mass.", "Values are capped at 50 mₑ. A heavier mass is only rough, and the interpolation's noise can make it far too light.", "These masses can depend strongly on the U, and with the same U two codes differed by a quarter in one of our tests. Real carriers in such a crystal may hop as small polarons, which are left out.", "The remaining notes are on the crystal's structure and ground state.", "r²SCAN+U can choose the wrong magnetic order, or give one to a crystal that really has none.", "A U can give moments to a compound with one d electron that really has none, as it does the metal SrVO₃, and VO₂, whose ions really pair."], "caution": "Some of these results are doubtful; see the notes after them.", "structure": {"cell": {"a": 7.555, "b": 16.254, "c": 6.96, "beta": 119.86}, "sites": [["Sr", "4a", 0, 0.0483, 0], ["Sr", "4a", 0.0033, 0.3745, 0.5007], ["V", "4a", 0.0016, 0.4211, 0.0008], ["V", "4a", 0.0024, 0.1602, 0.5028], ["V", "4a", 0.22, 0.2448, 0.2195], ["O", "4a", 0.0023, 0.2126, 0.0093], ["O", "4a", 0.1161, 0.0988, 0.7289], ["O", "4a", 0.1435, 0.3601, 0.2379], ["O", "4a", 0.1646, 0.4821, 0.9722], ["O", "4a", 0.1702, 0.2236, 0.4726], ["O", "4a", 0.3343, 0.2746, 0.0279], ["O", "4a", 0.3381, 0.0193, 0.5319], ["O", "4a", 0.3618, 0.1388, 0.2616], ["O", "4a", 0.3885, 0.4025, 0.7794]], "relaxed_in": "r²SCAN+U (U = 1 eV on V)", "starting_structure": "a calculated one from the Materials Project"}, "values": {"electron_mass_mₑ": 3.5, "electron_masses_by_direction_mₑ": {"along [101]": 1.2, "along b": "over 50", "at 5° from [10−1]": "over 50"}, "electron_density_of_states_mass_mₑ": 6.2, "effective_density_of_conduction_states_at_300_K_per_cm3": 3.9e+20, "distance_to_the_next_conduction_band_of_its_spin_eV": 0.06, "hole_mass_mₑ": "over 50", "hole_masses_by_direction_mₑ": {"at 5° from [10−1]": 32, "along b": "over 50", "along [101]": "over 50"}, "hole_density_of_states_mass_mₑ": 17, "effective_density_of_valence_states_at_300_K_per_cm3": 1.7e+21, "distance_to_the_next_valence_band_of_its_spin_eV": 0.0}, "ground_state": {"method": "r²SCAN+U", "program": "dft", "energy_above_hull_meV_per_atom": 0, "magnetic_order": "antiferromagnetic"}, "notes_on_the_results": {"notes": ["Electrons: 1.18 mₑ along [101], 130 along b and 490 at 5° from [10−1], with a harmonic mean of 3.49. Their density-of-states mass, with all bands and valleys, is 6.23 mₑ. At the edge's own wavevector, the next band of its spin lies 0.08 eV higher. Among the states within 0.1 eV of the edge, that vertical distance falls to about 0.06 eV.", "Holes: 32.5 mₑ at 5° from [10−1], 54 along b and 160 along [101], with a harmonic mean of 54. Their density-of-states mass, with all bands and valleys, is 16.5 mₑ. At the edge's own wavevector, the next band of its spin lies 0.04 eV lower. Among the states within 0.1 eV of the edge, that vertical distance falls to zero.", "The gap of these bands, 1.58 eV, is well under HSE06's, 3.11, but HSE06 can overstate the gaps of such compounds, so either may be the nearer.", "The magnetic cell is twice as large as the crystal's primitive cell. That folds the bands, so the next band can be the same one, brought from another wavevector."], "on_the_method": {"known_error": "We have no test on magnets or on bands as narrow as its electrons' and holes', whose masses depend strongly on the functional and the U, and whose real carriers often hop as small polarons."}}, "run_times": {"this_property": ["r²SCAN+U single point with band energies, 7 runs (56 atoms, 64 k-points, spin-polarised): from 2.3 min (bands at 38 k-points) to 9.0 min (bands at 258 k-points) on 16 vCPUs (AMD EPYC), summing to 45 min.", "BoltzTraP2, band interpolation and Boltzmann transport (56 atoms, 10 bands, 427 irreducible k-points): 4 s on 4 vCPUs (AMD EPYC).", "Together these used 12 vCPU-hours."]}}